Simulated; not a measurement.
{"formula": "SrRhO2", "space_group": "Cmcm", "property": "electric field gradients and quadrupole couplings", "method": {"name": "r²SCAN", "program": "dft", "known_error": "In our tests on 74 crystals, none a known magnet or with a U, 83 quadrupole couplings lay typically 10% from the measured ones, but small ones can be far off, and in four salts with nearly degenerate d orbitals Fe's Mössbauer splittings were mostly 1.6 to 3 times too large."}, "notes": ["The gradients are for atoms at rest. Vzz is the tensor's principal value of largest size. A coupling is the size of eQVzz/h, for the isotope's tabulated quadrupole moment Q (Stone, IAEA, INDC(NDS)-0833, 2021).", "The gradients are those of the magnetic state, whose order, uneven filling of the orbitals or slight distortion can give a site a gradient or an asymmetry that the structure's symmetry forbids. Where it makes a site's atoms differ, the largest is given. An NQR line leaves out the hyperfine field of that order, which would split it.", "The remaining notes are on the crystal's structure and ground state.", "Without a U, r²SCAN can turn an insulating oxide or halide with moments into a metal.", "r²SCAN can give a metal moments that are too large, or that the real one lacks, and can choose the wrong order."], "caution": "Some of these results are doubtful; see the notes after them.", "values": {"sites": {"Sr": {"Vzz_1e21_V_per_m2": -9.09, "asymmetry": 0.95, "isotope": "87Sr", "quadrupole_coupling_size_MHz": 67.1, "highest_NQR_line_MHz": 10.3}, "Rh": {"Vzz_1e21_V_per_m2": -5.74, "asymmetry": 0.14}, "O": {"Vzz_1e21_V_per_m2": -7.77, "asymmetry": 0.27, "Vzz_axis": "at 84° to its shortest bond (to Rh)", "isotope": "17O", "quadrupole_coupling_size_MHz": 4.81, "highest_NQR_line_MHz": 1.42}}}, "structure": {"cell": {"a": 5.582, "b": 8.685, "c": 4.989}, "sites": [["Sr", "4c", 0, 0.3492, 0.25], ["Rh", "4a", 0, 0, 0], ["O", "8g", 0.2391, 0.0984, 0.25]], "relaxed_in": "r²SCAN", "starting_structure": "a calculated one from the Alexandria database"}, "ground_state": {"method": "r²SCAN", "program": "dft", "energy_above_hull_meV_per_atom": 80, "magnetic_order": "ferromagnetic", "kind_of_order_is_decided_in_this_method": false}, "notes_on_the_results": {"notes": ["By Löwdin's projections, O's p orbital along the axis of Vzz holds 1.75 electrons, and the two across it 1.58 each on average. These counts move charge from anions to cations, so they compare only between sites with like neighbours, and to about 0.03 electron. In our tests an imbalance of under 0.2 electron followed the gradient poorly.", "At Sr and Rh, a coarser mesh of k-points may change the gradient by up to a quarter, or by 0.04 × 10²¹ V/m² where it is small.", "Where the asymmetry is near 1, Vzz's sign and axis say little.", "The remaining notes are on the crystal's structure and ground state.", "The magnetic order is undecided, since the lowest states are too close to rank with confidence."]}, "run_times": {"this_property": ["r²SCAN single point with electric field gradients, 2 runs (8 atoms, spin-polarised): 33 s (1,536 k-points) and 70 s (3,584 k-points) on 16 vCPUs (AMD EPYC).", "r²SCAN single point (8 atoms, 672 k-points, spin-polarised): 29 s on 16 vCPUs (AMD EPYC).", "Together these used 35 vCPU-minutes."]}}